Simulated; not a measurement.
{"formula": "Sr4MnTiO8", "space_group": "Cmmm", "property": "infrared spectrum", "method": {"name": "r²SCAN+U (U = 1.7 eV on Mn and 1.4 eV on Ti), from the harmonic vibrations at Γ and the Born charges, with those charges from Berry phases, and with the electronic permittivity in HSE06", "program": "dft", "known_error": "In our tests of r²SCAN on 200 measured infrared and Raman lines of 41 crystals, half of the frequencies were within 1.6% and nine in ten within 7%, soft ones worst, but no intensity was compared with a measurement; none of those tests was on a magnet."}, "notes": ["In our tests HSE06's electronic permittivity was 5% below the measured one in MnO, and 7 to 25% below PBEsol+U's in four oxides.", "By symmetry, the optical modes are 6Ag + 5B1g + 2B2g + 5B3g, seen in Raman spectra alone; 7B1u + 6B2u + 7B3u, seen in infrared spectra alone; and Au, seen in neither.", "Only a few kinds of bond are examined in naming a mode's motion, so it may also stretch others.", "The magnetic order has less symmetry than the atoms, and the modes are averaged over its domains, so any splitting that it causes is left out.", "The lines are at their harmonic, transverse frequencies. Stability away from Γ wasn't calculated. Intensities are areas, averaged over directions and for a mole of the formula as it's written. A relative one has the largest as 100, and is null where symmetry forbids the line. Brackets give the direction of the field that is absorbed. Only the main shares of the kinetic energy are given.", "The remaining notes are on the crystal's structure and ground state.", "In our tests on oxides, the gap in r²SCAN with a U missed measured ones by 0.5 eV on average, and was about as often too wide as too narrow.", "r²SCAN+U can choose the wrong magnetic order, or give one to a crystal that really has none."], "values": {"infrared_active_lines": 20, "strongest_line_cm-1": 384, "its_intensity_km_per_mol": 3633, "total_intensity_km_per_mol": 17979, "highest_polar_longitudinal_frequency_cm-1": 750, "lines": [{"frequency_cm-1": 123, "symmetry": "B3u (∥ a)", "relative_intensity": 2, "raman_active": false, "kinetic_energy": "Sr 94%"}, {"frequency_cm-1": 125, "symmetry": "B3g", "relative_intensity": null, "raman_active": true, "kinetic_energy": "Sr 99%"}, {"frequency_cm-1": 125, "symmetry": "B1g", "relative_intensity": null, "raman_active": true, "kinetic_energy": "Sr 100%"}, {"frequency_cm-1": 129, "symmetry": "B3g", "relative_intensity": null, "raman_active": true, "kinetic_energy": "Sr 74%, O 26%"}, {"frequency_cm-1": 139, "symmetry": "B1g", "relative_intensity": null, "raman_active": true, "kinetic_energy": "Sr 73%, O 27%"}, {"frequency_cm-1": 144, "symmetry": "B1u (∥ c)", "relative_intensity": 6, "raman_active": false, "kinetic_energy": "Sr 91%"}, {"frequency_cm-1": 147, "symmetry": "B2u (∥ b)", "relative_intensity": 0, "raman_active": false, "kinetic_energy": "Sr 98%"}, {"frequency_cm-1": 157, "symmetry": "B2g", "relative_intensity": null, "raman_active": true, "kinetic_energy": "O 100%"}, {"frequency_cm-1": 164, "symmetry": "B3g", "relative_intensity": null, "raman_active": true, "kinetic_energy": "O 73%, Sr 27%"}, {"frequency_cm-1": 171, "symmetry": "Ag", "relative_intensity": null, "raman_active": true, "kinetic_energy": "Sr 100%"}, {"frequency_cm-1": 173, "symmetry": "B3u (∥ a)", "relative_intensity": 27, "raman_active": false, "kinetic_energy": "O 43%, Sr 38%"}, {"frequency_cm-1": 173, "symmetry": "B1u (∥ c)", "relative_intensity": 24, "raman_active": false, "kinetic_energy": "O 40%, Sr 39%"}, {"frequency_cm-1": 207, "symmetry": "Ag", "relative_intensity": null, "raman_active": true, "kinetic_energy": "Sr 99%"}, {"frequency_cm-1": 217, "symmetry": "B2u (∥ b)", "relative_intensity": 19, "raman_active": false, "kinetic_energy": "Sr 39%, O 34%, Mn 22%"}, {"frequency_cm-1": 220, "symmetry": "B1g", "relative_intensity": null, "raman_active": true, "kinetic_energy": "O 73%, Sr 27%"}, {"frequency_cm-1": 244, "symmetry": "B3u (∥ a)", "relative_intensity": 8, "raman_active": false, "kinetic_energy": "O 83%, Mn 17%"}, {"frequency_cm-1": 264, "symmetry": "B1u (∥ c)", "relative_intensity": 32, "raman_active": false, "kinetic_energy": "O 66%, Mn 17%"}, {"frequency_cm-1": 274, "symmetry": "B3u (∥ a)", "relative_intensity": 41, "raman_active": false, "kinetic_energy": "O 59%, Ti 35%"}, {"frequency_cm-1": 287, "symmetry": "B1u (∥ c)", "relative_intensity": 26, "raman_active": false, "kinetic_energy": "O 67%, Ti 33%"}, {"frequency_cm-1": 289, "symmetry": "B3g", "relative_intensity": null, "raman_active": true, "kinetic_energy": "O 100%"}, {"frequency_cm-1": 289, "symmetry": "B1g", "relative_intensity": null, "raman_active": true, "kinetic_energy": "O 100%"}, {"frequency_cm-1": 307, "symmetry": "B2u (∥ b)", "relative_intensity": 3, "raman_active": false, "kinetic_energy": "Ti 61%, Mn 24%"}, {"frequency_cm-1": 315, "symmetry": "B3u (∥ a)", "relative_intensity": 62, "raman_active": false, "kinetic_energy": "O 77%, Ti 17%"}, {"frequency_cm-1": 318, "symmetry": "B1u (∥ c)", "relative_intensity": 53, "raman_active": false, "kinetic_energy": "O 81%"}, {"frequency_cm-1": 335, "symmetry": "Au", "relative_intensity": null, "raman_active": false, "kinetic_energy": "O 100%"}, {"frequency_cm-1": 384, "symmetry": "B2u (∥ b)", "relative_intensity": 100, "raman_active": false, "kinetic_energy": "O 56%, Mn 27%, Ti 16%", "motion": "stretches Ti–O"}, {"frequency_cm-1": 415, "symmetry": "B3g", "relative_intensity": null, "raman_active": true, "kinetic_energy": "O 100%"}, {"frequency_cm-1": 422, "symmetry": "B1g", "relative_intensity": null, "raman_active": true, "kinetic_energy": "O 100%"}, {"frequency_cm-1": 435, "symmetry": "B2u (∥ b)", "relative_intensity": 3, "raman_active": false, "kinetic_energy": "O 85%", "motion": "stretches Mn–O"}, {"frequency_cm-1": 445, "symmetry": "Ag", "relative_intensity": null, "raman_active": true, "kinetic_energy": "O 100%"}, {"frequency_cm-1": 464, "symmetry": "B3u (∥ a)", "relative_intensity": 0, "raman_active": false, "kinetic_energy": "Mn 50%, Ti 26%, O 22%"}, {"frequency_cm-1": 466, "symmetry": "B1u (∥ c)", "relative_intensity": 0, "raman_active": false, "kinetic_energy": "Mn 47%, O 25%, Ti 25%"}, {"frequency_cm-1": 484, "symmetry": "B2u (∥ b)", "relative_intensity": 2, "raman_active": false, "kinetic_energy": "O 91%"}, {"frequency_cm-1": 488, "symmetry": "Ag", "relative_intensity": null, "raman_active": true, "kinetic_energy": "O 100%"}, {"frequency_cm-1": 549, "symmetry": "Ag", "relative_intensity": null, "raman_active": true, "kinetic_energy": "O 99%"}, {"frequency_cm-1": 553, "symmetry": "B3u (∥ a)", "relative_intensity": 44, "raman_active": false, "kinetic_energy": "O 94%", "motion": "stretches Mn–O"}, {"frequency_cm-1": 554, "symmetry": "B1u (∥ c)", "relative_intensity": 44, "raman_active": false, "kinetic_energy": "O 94%", "motion": "stretches Mn–O"}, {"frequency_cm-1": 587, "symmetry": "B2g", "relative_intensity": null, "raman_active": true, "kinetic_energy": "O 100%", "motion": "stretches Mn–O and Ti–O"}, {"frequency_cm-1": 803, "symmetry": "Ag", "relative_intensity": null, "raman_active": true, "kinetic_energy": "O 100%", "motion": "stretches Mn–O and Ti–O"}]}, "structure": {"cell": {"a": 5.424, "b": 12.557, "c": 5.423}, "sites": [["Sr", "4i", 0, 0.3544, 0], ["Sr", "4j", 0, 0.1445, 0.5], ["Mn", "2a", 0, 0, 0], ["Ti", "2c", 0.5, 0, 0.5], ["O", "4i", 0, 0.1553, 0], ["O", "4j", 0, 0.342, 0.5], ["O", "8o", 0.2466, 0, 0.2461]], "relaxed_in": "r²SCAN+U (U = 1.7 eV on Mn and 1.4 eV on Ti)", "starting_structure": "a calculated one, made by putting other elements into a structure from the Materials Project or the Crystallography Open Database and relaxing it with the learned potential PET-OMat"}, "ground_state": {"method": "r²SCAN+U", "program": "dft", "energy_above_hull_meV_per_atom": 0, "magnetic_order": "antiferromagnetic"}, "notes_on_the_results": {"notes": ["The Born charges, as means over directions and each element's atoms, are 2.48 for Sr, 4.79 for Mn, 6.54 for Ti and −2.66 for O. A line's dipole needn't follow from the mean Born charges, since their principal values run from 3.71 to 5.35 for Mn, from 5.09 to 7.28 for Ti and from −5.39 to −1.32 for O."]}, "run_times": {"this_property": ["r²SCAN+U finite-difference Γ-point phonons with their ground state (28 atoms, 45 k-points, spin-polarised): 15 min on 16 vCPUs (Intel Xeon).", "r²SCAN+U single point with Berry-phase polarisation, 27 runs (28 atoms, 80 k-points, spin-polarised): 15 to 75 s each on 16 vCPUs, summing to 21 min.", "HSE06 single point (28 atoms, 12 k-points, spin-polarised): 41 s on 16 vCPUs (AMD EPYC).", "HSE06 DFPT permittivity and Born charges with their ground state (28 atoms, 12 k-points, further k-points of its own for the field's response, spin-polarised): 6.5 min on 32 vCPUs (AMD EPYC).", "Together these used 13 vCPU-hours."]}}